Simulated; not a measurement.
{"formula": "Ba2ZnOsO6", "space_group": "Fm-3m", "property": "pair of antisites", "of": {"defect": "Os and Zn on each other's sites", "charge": 0}, "method": {"name": "r²SCAN supercell, relaxed in a fixed cell", "program": "dft", "known_error": "It wasn't checked against measurement; in our tests larger cells changed it by up to 0.52 eV, and may change it by more where the two atoms aren't neighbours or leave their sites."}, "notes": ["Two nearby atoms of unlike elements, from among Ba, Os and Zn, were exchanged in a ferromagnetic supercell of 60 atoms that repeats every 9.9 Å, and all atoms were relaxed in the fixed cell.", "The values leave out spin–orbit coupling.", "The remaining notes are on the crystal's structure and ground state.", "Without a U, r²SCAN can turn an insulating oxide or halide with moments into a metal.", "The magnetic orders were compared without spin–orbit coupling, which is strong on Os, and can change which is lowest.", "r²SCAN can give a metal moments that are too large, or that the real one lacks, and can choose the wrong order."], "caution": "The crystal's structure or ground state is in some doubt; see the notes after the results.", "values": {"energy_to_exchange_two_nearby_atoms_eV": 2.18}, "structure": {"cell": {"a": 8.092}, "sites": [["Ba", "8c", 0.25, 0.25, 0.25], ["Zn", "4a", 0, 0, 0], ["Os", "4b", 0.5, 0.5, 0.5], ["O", "24e", 0.2613, 0, 0]], "relaxed_in": "r²SCAN", "starting_structure": "a calculated one from the Open Quantum Materials Database"}, "ground_state": {"method": "r²SCAN", "program": "dft", "energy_above_hull_meV_per_atom": 0, "magnetic_order": "ferromagnetic"}, "notes_on_the_results": {"notes": ["The cheapest pair is Os–Zn (4.05 Å), whose exchange takes 2.18 eV.", "The mean distance to the atoms that were nearest to each site goes from 1.93 to 2.13 Å with Zn on Os's site (6 O, which end at 2.04 to 2.34 Å) and from 2.11 to 1.96 Å with Os on Zn's site (6 O).", "The exchanged atoms' moments: Os −1.0 μB, against +0.9 on its own site. Each is counted in a sphere whose size follows the atom's shortest bond, so part of a change can come from that. It changes the crystal's net moment by −6.00 μB.", "A learned potential (PET-OMat) gave DFT its first guess, and found no other low minimum by pushing the atoms around this pair, leaving aside any in which it goes back. Further pairs were relaxed only with that potential, which puts Ba–Zn (3.50 Å) and Ba–Os (3.50 Å) higher, though it can misrank them.", "The remaining notes are on the crystal's structure and ground state.", "The Os ions lie on a symmetry axis and, by a rough count from the net moment, may have their d level partly filled. Uniform strains that split it led to no clearly lower state, but no run started from a Jahn–Teller distortion that alternates from ion to ion. So r²SCAN could have missed a gap that needs such a distortion, or an order of the orbitals or charges."]}, "run_times": {"this_property": ["The learned potential PET-OMat, relaxations of a supercell with an antisite pair (60 atoms, 3 defect positions): 1.9 min on 16 vCPUs (AMD EPYC).", "r²SCAN relaxation in a fixed cell, 2 runs (60 atoms, 3×3×3 k-mesh, spin-polarised): 3.4 min (7 steps) and 5.2 min (5 steps) on 16 vCPUs (Intel Xeon).", "r²SCAN single point, 2 runs (60 atoms, spin-polarised): 2.8 min (3×3×3 k-mesh) and 14 min (192 k-points) on 16 vCPUs (Intel Xeon).", "r²SCAN single point, 2 runs (10 atoms, spin-polarised): 23 s (162 k-points) and 2.7 min (1,152 k-points) on 4 vCPUs (Intel Xeon 6975P-C).", "Together these used 7.6 vCPU-hours.", "Its runs, timed or not, include those on the perfect crystal."]}}